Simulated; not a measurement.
{"formula": "BaBrCl", "space_group": "Pnma", "property": "infrared spectrum", "method": {"name": "r²SCAN+rVV10, from the harmonic vibrations at Γ and the Born charges, with the response to a field in r²SCAN", "program": "dft", "known_error": "In our tests of r²SCAN on 200 measured infrared and Raman lines of 41 crystals, half of the frequencies were within 1.6% and nine in ten within 7%, soft ones worst, but no intensity was compared with a measurement."}, "notes": ["By symmetry, the optical modes are 6Ag + 3B1g + 6B2g + 3B3g, seen in Raman spectra alone; 5B1u + 2B2u + 5B3u, seen in infrared spectra alone; and 3Au, seen in neither.", "Only a few kinds of bond are examined in naming a mode's motion, so it may also stretch others.", "The lines are at their harmonic, transverse frequencies. Stability away from Γ wasn't calculated. Intensities are areas, averaged over directions and for a mole of the formula as it's written. A relative one has the largest as 100, and is null where symmetry forbids the line. Brackets give the direction of the field that is absorbed. Only the main shares of the kinetic energy are given.", "The remaining notes are on the crystal's structure and ground state.", "The gap of a halide in r²SCAN+rVV10 is typically 25 to 35% too narrow, by our tests."], "caution": "Some of these results are doubtful; see the notes after them.", "values": {"infrared_active_lines": 12, "strongest_line_cm-1": 110, "its_intensity_km_per_mol": 85.6, "total_intensity_km_per_mol": 358, "highest_polar_longitudinal_frequency_cm-1": 189, "lines": [{"frequency_cm-1": 22, "symmetry": "Au", "relative_intensity": null, "raman_active": false, "kinetic_energy": "Ba 65%, Br 23%"}, {"frequency_cm-1": 24, "symmetry": "B1u (∥ c)", "relative_intensity": 8, "raman_active": false, "kinetic_energy": "Ba 47%, Br 33%, Cl 20%"}, {"frequency_cm-1": 45, "symmetry": "Ag", "relative_intensity": null, "raman_active": true, "kinetic_energy": "Ba 61%, Br 31%"}, {"frequency_cm-1": 49, "symmetry": "B3g", "relative_intensity": null, "raman_active": true, "kinetic_energy": "Ba 77%, Br 15%"}, {"frequency_cm-1": 55, "symmetry": "B3u (∥ a)", "relative_intensity": 21, "raman_active": false, "kinetic_energy": "Ba 49%, Cl 39%"}, {"frequency_cm-1": 57, "symmetry": "B1g", "relative_intensity": null, "raman_active": true, "kinetic_energy": "Ba 81%, Br 18%"}, {"frequency_cm-1": 76, "symmetry": "Ag", "relative_intensity": null, "raman_active": true, "kinetic_energy": "Ba 86%"}, {"frequency_cm-1": 78, "symmetry": "B2g", "relative_intensity": null, "raman_active": true, "kinetic_energy": "Ba 60%, Br 23%, Cl 18%"}, {"frequency_cm-1": 97, "symmetry": "B1u (∥ c)", "relative_intensity": 0, "raman_active": false, "kinetic_energy": "Br 51%, Ba 43%", "motion": "stretches Ba–Br"}, {"frequency_cm-1": 97, "symmetry": "Ag", "relative_intensity": null, "raman_active": true, "kinetic_energy": "Br 61%, Cl 31%", "motion": "stretches Ba–Br"}, {"frequency_cm-1": 102, "symmetry": "B2g", "relative_intensity": null, "raman_active": true, "kinetic_energy": "Ba 46%, Br 40%", "motion": "stretches Ba–Br"}, {"frequency_cm-1": 105, "symmetry": "Au", "relative_intensity": null, "raman_active": false, "kinetic_energy": "Br 73%, Cl 15%", "motion": "stretches Ba–Br"}, {"frequency_cm-1": 107, "symmetry": "B3u (∥ a)", "relative_intensity": 33, "raman_active": false, "kinetic_energy": "Br 57%, Ba 28%", "motion": "stretches Ba–Br"}, {"frequency_cm-1": 107, "symmetry": "B1g", "relative_intensity": null, "raman_active": true, "kinetic_energy": "Br 55%, Cl 38%", "motion": "stretches Ba–Br"}, {"frequency_cm-1": 109, "symmetry": "B2g", "relative_intensity": null, "raman_active": true, "kinetic_energy": "Br 67%, Ba 30%", "motion": "stretches Ba–Br"}, {"frequency_cm-1": 110, "symmetry": "B2u (∥ b)", "relative_intensity": 100, "raman_active": false, "kinetic_energy": "Br 51%, Ba 44%", "motion": "stretches Ba–Br"}, {"frequency_cm-1": 114, "symmetry": "B3u (∥ a)", "relative_intensity": 26, "raman_active": false, "kinetic_energy": "Br 76%", "motion": "stretches Ba–Br"}, {"frequency_cm-1": 118, "symmetry": "Ag", "relative_intensity": null, "raman_active": true, "kinetic_energy": "Cl 66%, Br 18%, Ba 16%", "motion": "stretches Ba–Cl"}, {"frequency_cm-1": 119, "symmetry": "B1u (∥ c)", "relative_intensity": 88, "raman_active": false, "kinetic_energy": "Cl 64%, Ba 24%", "motion": "stretches Ba–Cl"}, {"frequency_cm-1": 120, "symmetry": "B3g", "relative_intensity": null, "raman_active": true, "kinetic_energy": "Br 79%", "motion": "stretches Ba–Br"}, {"frequency_cm-1": 121, "symmetry": "B2g", "relative_intensity": null, "raman_active": true, "kinetic_energy": "Ba 37%, Br 32%, Cl 31%", "motion": "stretches Ba–Br"}, {"frequency_cm-1": 130, "symmetry": "B2u (∥ b)", "relative_intensity": 46, "raman_active": false, "kinetic_energy": "Cl 81%, Br 17%", "motion": "stretches Ba–Cl"}, {"frequency_cm-1": 132, "symmetry": "Au", "relative_intensity": null, "raman_active": false, "kinetic_energy": "Cl 73%, Ba 23%", "motion": "stretches Ba–Cl"}, {"frequency_cm-1": 135, "symmetry": "Ag", "relative_intensity": null, "raman_active": true, "kinetic_energy": "Br 66%, Ba 20%", "motion": "stretches Ba–Br"}, {"frequency_cm-1": 136, "symmetry": "B3u (∥ a)", "relative_intensity": 47, "raman_active": false, "kinetic_energy": "Cl 59%, Ba 40%", "motion": "stretches Ba–Cl"}, {"frequency_cm-1": 137, "symmetry": "B3g", "relative_intensity": null, "raman_active": true, "kinetic_energy": "Cl 79%", "motion": "stretches Ba–Cl"}, {"frequency_cm-1": 138, "symmetry": "B1u (∥ c)", "relative_intensity": 33, "raman_active": false, "kinetic_energy": "Br 66%, Ba 26%", "motion": "stretches Ba–Br"}, {"frequency_cm-1": 143, "symmetry": "B1g", "relative_intensity": null, "raman_active": true, "kinetic_energy": "Cl 61%, Br 28%", "motion": "stretches Ba–Cl"}, {"frequency_cm-1": 147, "symmetry": "B2g", "relative_intensity": null, "raman_active": true, "kinetic_energy": "Cl 45%, Br 31%, Ba 23%"}, {"frequency_cm-1": 149, "symmetry": "Ag", "relative_intensity": null, "raman_active": true, "kinetic_energy": "Cl 76%", "motion": "stretches Ba–Cl"}, {"frequency_cm-1": 151, "symmetry": "B2g", "relative_intensity": null, "raman_active": true, "kinetic_energy": "Cl 88%", "motion": "stretches Ba–Cl"}, {"frequency_cm-1": 164, "symmetry": "B1u (∥ c)", "relative_intensity": 8, "raman_active": false, "kinetic_energy": "Cl 89%", "motion": "stretches Ba–Cl"}, {"frequency_cm-1": 164, "symmetry": "B3u (∥ a)", "relative_intensity": 8, "raman_active": false, "kinetic_energy": "Cl 63%, Br 21%, Ba 16%", "motion": "stretches Ba–Cl"}]}, "structure": {"cell": {"a": 7.928, "b": 4.918, "c": 9.944}, "sites": [["Ba", "4c", 0.23, 0.25, 0.1059], ["Br", "4c", 0.1432, 0.25, 0.4202], ["Cl", "4c", 0.5156, 0.25, 0.661]], "relaxed_in": "r²SCAN+rVV10", "starting_structure": "a calculated one from the Materials Project"}, "ground_state": {"method": "r²SCAN+rVV10", "program": "dft", "energy_above_hull_meV_per_atom": 82, "magnetic_order": "none"}, "notes_on_the_results": {"notes": ["The second strongest line, at 119 cm⁻¹, is 88% as strong as the strongest, so a small error could make them change places.", "The Born charges, as means over directions and each element's atoms, are 2.62 for Ba, −1.26 for Br and −1.36 for Cl.", "The remaining notes are on the crystal's structure and ground state.", "The crystal lies 82 meV per atom above another structure of this formula, one from the Materials Project in space group Pnma too but with its atoms arranged differently."]}, "run_times": {"this_property": ["r²SCAN+rVV10 finite-difference Γ-point phonons with their ground state (12 atoms, 45 k-points): 64 s on 16 vCPUs (Intel Xeon).", "r²SCAN DFPT permittivity and Born charges with their ground state (12 atoms, 45 k-points, further k-points of its own for the field's response): 19 s on 16 vCPUs (AMD EPYC).", "Together these used 22 vCPU-minutes."]}}